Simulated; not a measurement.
{"formula": "Cu2MgSiSeS3", "space_group": "Cm", "property": "point defect", "of": {"defect": "S vacancy", "site": ["S", "2a", 0.8867, 0, 0.7336]}, "method": {"name": "HSE06 supercell at one k-point, with the atoms held where r²SCAN left them after a search in PBEsol, and corrected for its size", "program": "VASP 6.6.1, with our DFT code for the band gap and the permittivities, and pydefect 0.10.1 for the correction", "known_error": "Seven anion vacancies' levels were 0.5 eV from measured ones on average."}, "notes": ["Only the nearest neighbours are listed, so longer bonds may be left out.", "The remaining notes are on the crystal's structure and ground state.", "r²SCAN puts Cu's and Ag's filled d levels too high, so such a compound's gap is typically 0.6 to 1.1 eV too narrow, and can close."], "caution": "Some of these results are doubtful; see the notes after them.", "structure": {"cell": {"a": 7.73, "b": 7.718, "c": 6.441, "beta": 126.28}, "sites": [["Cu", "4b", 0, 0.236, 0], ["Mg", "2a", 0.4921, 0, 0.4727], ["Si", "2a", 0.9837, 0, 0.4826], ["Se", "2a", 0.3494, 0, 0.746], ["S", "2a", 0.8867, 0, 0.7336], ["S", "4b", 0.3639, 0.2769, 0.234]], "relaxed_in": "r²SCAN", "starting_structure": "a calculated one from the Open Quantum Materials Database"}, "values": {"host_band_gap_eV": 2.69, "stable_charges": [2, 0, -2], "further_charges_may_be_stable": true, "transition_levels": [{"charges": "+2/0", "above_valence_band_eV": 0.45, "below_conduction_band_eV": 2.24}, {"charges": "0/-2", "above_valence_band_eV": 2.26, "below_conduction_band_eV": 0.43}]}, "ground_state": {"method": "r²SCAN", "program": "our DFT code", "energy_above_hull_meV_per_atom": 15, "magnetic_order": "none"}, "notes_on_the_results": {"notes": ["Charges from +2 to −2 were calculated, in a supercell of 48 atoms whose images lie 10.1 Å apart. There, at one mean-value k-point, away from Γ, VASP relaxed 14 defect structures with PBEsol, and then, with r²SCAN, the best at each charge that the defect held. A relaxation stops, often at its first step in the second functional, once it is predicted to gain under 4 meV more in the first or 8 meV in the second, and that gain is counted. One that runs out of steps may have up to 50 meV left. The size correction (after Kumagai and Oba) uses a static permittivity of 8.4 to 8.6 by axis. Of two sites it is on the one that is lowest at a charge of +2, by 0.31 eV in PBEsol. Its other charges were started only there, and on another site its levels may differ.", "VASP then ran HSE06 on five of the defect's structures and on the perfect cell, with the atoms held. Those are the states that were stable in r²SCAN or might become so, and the hybrid hasn't tested any other charge. The valence-band top is the perfect cell's highest level, moved by r²SCAN's step from its k-point to the true top, and the gap of 2.7 eV is HSE06's by our DFT code.", "As the Fermi level rises through the gap, the defect's charge goes from +2 to 0, then −2. (+2/0) lies 0.45 eV above the valence-band top and 2.24 eV below the conduction-band bottom. It takes more than one electron at once (negative U), and there the charge +1 lies 0.46 eV higher. (0/−2) lies 2.26 eV above the valence-band top and 0.43 eV below the conduction-band bottom. It takes more than one electron at once, but there the charge −1 lies 0.04 eV higher, so near that a negative U isn't shown.", "Counting from the valence-band top, the study from r²SCAN's energies, in the same gap, has (+2/0) at 0.58 eV; (0/−2) at 2.23 eV.", "At a charge of +2, one Si atom nearby moves 1.0 Å away from the site, and then has 2 S at 2.10 Å and 1 Se at 2.25 Å. At a charge of 0, its nearest Si (at first 2.15 Å away) moves about 0.3 Å inwards, its 2 nearest Cu (at first 2.29 Å away) move about 0.6 Å outwards, and its nearest Mg (at first 2.46 Å away) moves about 0.4 Å inwards. At a charge of −2, one Mg atom nearby moves 1.0 Å towards the site, and then has 2 S at 2.72 to 2.75 Å, 1 Si at 2.73 Å, 2 Cu at 2.79 Å and 1 Se at 2.96 Å.", "HSE06 often makes so wide a gap too narrow, by a few tenths of an eV or, in the widest, by over 2 eV, so levels may lie further from one edge or both than is given, and one just inside the true gap may be missed."]}, "run_times": {"this_property": ["Our DFT code, r²SCAN single point (8 atoms, 60 k-points): 10 s on 4 vCPUs (AMD EPYC).", "Our DFT code, HSE06 single point with band energies (8 atoms, 60 k-points, bands at 3 k-points): 53 s on 16 vCPUs (AMD EPYC).", "Our DFT code, r²SCAN single point with band energies (8 atoms, 128 k-points, bands at 4 k-points): 16 s on 4 vCPUs (AMD EPYC).", "Our DFT code, r²SCAN DFPT Γ-point phonons, permittivity and Born charges with their ground state (8 atoms, 100 k-points, further k-points of its own for the field's response): 38 s on 16 vCPUs (AMD EPYC).", "pydefect, finite-size charge corrections, 19 runs: 2 to 3 s each on 4 vCPUs (AMD EPYC), summing to 44 s.", "Its runs, timed or not, include those on the perfect crystal, and the semilocal search for the defect's structures."]}}